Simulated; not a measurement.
{"formula": "K2Pb(SO4)2", "space_group": "R-3m", "property": "Seebeck coefficient against doping and temperature", "of": {"carriers": "holes"}, "method": {"name": "Boltzmann equation at a constant relaxation time, on HSE06's bands with spin–orbit coupling, as our own script fitted them to its levels and r²SCAN's", "program": "The DFT code and BoltzTraP2 26.3.1", "known_error": "In our only tests with gaps over 1 eV in r²SCAN, on three oxides and TiCoSb, whose gaps reach 2.2 eV, it fell short of all 14 measured coefficients, typically by a third."}, "notes": ["BoltzTraP2 interpolated the bands from 117 k-points that symmetry leaves distinct, and misses further points near the edges by about 1 meV.", "Each mass is that of one parabolic band with as many holes and the same conductivity or Seebeck coefficient.", "The values without an axis are for grains of all orientations side by side.", "While one sign of carrier conducts, the coefficient depends on how the relaxation time changes with energy, and not on its length. The second set of values has scattering in proportion to the density of states, which in doped crystals missed measurements by more, nearly always falling short, and sometimes had the wrong sign.", "Doping only moves the Fermi level in the static crystal's bands, which is crude at 10²¹ per cm³. Phonon drag and polarons are left out, and whether the crystal can be so doped or so heated isn't calculated.", "The remaining notes are on the crystal's structure and ground state.", "The gap in r²SCAN is typically 20 to 30% too narrow, by our tests.", "With spin–orbit coupling a gap in r²SCAN is usually too narrow, so it needn't be nearer the real one than the gap without."], "caution": "Some of these results are doubtful; see the notes after them.", "values": {"net_doping_per_cm3": [1e+18, 1e+19, 1e+20, 1e+21], "seebeck_coefficient_microvolt_per_K": {"300 K": [718, 520, 322, 128], "600 K": [769, 571, 372, 172], "900 K": [790, 592, 393, 191]}, "seebeck_coefficient_with_scattering_by_density_of_states_microvolt_per_K": {"300 K": [705, 507, 309, 120], "600 K": [772, 574, 376, 181], "900 K": [803, 604, 406, 207]}, "seebeck_coefficient_by_axis_microvolt_per_K": {"a": {"300 K": [717, 518, 320, 126], "600 K": [768, 570, 371, 171], "900 K": [790, 591, 392, 191]}, "c": {"300 K": [741, 542, 344, 150], "600 K": [783, 584, 386, 181], "900 K": [798, 600, 401, 197]}}, "conductivity_over_relaxation_time_1e18_per_ohm_m_s": {"300 K": [0.011, 0.11, 1.0, 10], "600 K": [0.0093, 0.093, 0.93, 8.8], "900 K": [0.0082, 0.082, 0.82, 7.7]}, "conductivity_over_relaxation_time_by_axis_1e18_per_ohm_m_s": {"a": {"300 K": [0.015, 0.15, 1.5, 14], "600 K": [0.013, 0.13, 1.3, 12], "900 K": [0.011, 0.11, 1.1, 11]}, "c": {"300 K": [0.0021, 0.021, 0.21, 2.2], "600 K": [0.0021, 0.021, 0.21, 2.1], "900 K": [0.002, 0.02, 0.2, 1.9]}}, "fermi_level_below_the_valence_band_top_eV": {"300 K": [-0.16, -0.1, -0.04, 0.04], "600 K": [-0.37, -0.25, -0.13, 0.01], "900 K": [-0.58, -0.41, -0.23, -0.03]}, "conductivity_mass_in_electron_masses": {"300 K": [2.7, 2.7, 2.7, 2.8], "600 K": [3.0, 3.0, 3.0, 3.2], "900 K": [3.4, 3.4, 3.5, 3.6]}, "seebeck_mass_in_electron_masses": {"300 K": [5.7, 5.7, 5.6, 4.9], "600 K": [4.2, 4.2, 4.2, 3.7], "900 K": [3.3, 3.3, 3.3, 3.0]}, "highest_power_factor_over_relaxation_time_1e10_W_per_m_K2_s": {"300 K": 18, "600 K": 26, "900 K": 28}, "doping_at_that_power_factor_per_cm3": {"300 K": 6e+20, "600 K": 9e+20, "900 K": 1e+21}, "seebeck_coefficient_at_that_power_factor_microvolt_per_K": {"300 K": 171, "600 K": 185, "900 K": 191}, "gap_of_these_bands_eV": 5.36}, "structure": {"cell": {"a": 5.495, "c": 20.831}, "sites": [["K", "6c", 0, 0, 0.2019], ["Pb", "3a", 0, 0, 0], ["S", "6c", 0, 0, 0.4022], ["O", "6c", 0, 0, 0.3315], ["O", "18h", 0.1471, 0.8529, 0.5734]], "relaxed_in": "r²SCAN", "starting_structure": "a measured one from the Crystallography Open Database"}, "ground_state": {"method": "r²SCAN", "program": "dft", "energy_above_hull_meV_per_atom": 0, "magnetic_order": "none"}, "notes_on_the_results": {"notes": ["The bands are r²SCAN's, corrected by a fit to HSE06's own levels at 41 k-points. Near the edges the fit misses a point that is left out of it by about 1 meV, on average.", "The bands have a gap of 5.36 eV, against a gap of 4.42 eV in r²SCAN with spin–orbit coupling.", "Within 0.3 eV of their top, the valence bands have maxima at a point near k = (0.3, 0.37, 0.75) (2 valleys). Here k is in the reciprocal axes of the conventional cell. Valleys with a barrier of under 15 meV between them count as one.", "The highest power factor is sought among the dopings of 10¹⁷ to 10²¹ per cm³ that give the coefficient the carriers' own sign, and leave the Fermi level within 0.5 eV of the gap. At 900 K it is still rising at one of those limits.", "The remaining notes are on the crystal's structure and ground state.", "Learned potentials relaxed some other structures of this formula and put them higher, and DFT didn't calculate them, so one may still be lower."]}, "run_times": {"this_property": ["r²SCAN+SOC single point with band energies, 4 runs (13 atoms, 108 k-points): from 9 s (bands at 21 k-points) to 29 s (bands at 104 k-points) on 16 vCPUs (Intel Xeon), summing to 77 s.", "Gaussian-process model of a hybrid's correction to the bands, 3 runs: 1 s each on 4 vCPUs (AMD EPYC), summing to 3 s.", "HSE06+SOC single point with band energies, 2 runs (13 atoms, 25 k-points, light settings): 1.9 min (bands at 16 k-points) and 2.4 min (bands at 20 k-points) on 16 vCPUs (Intel Xeon).", "BoltzTraP2, band interpolation and Boltzmann transport (13 atoms, 7 bands, 117 irreducible k-points): 4 s on 4 vCPUs (AMD EPYC).", "BoltzTraP2, band interpolation and search for valleys (13 atoms, 7 bands, 117 irreducible k-points): 2 s on 4 vCPUs (AMD EPYC).", "Together these used 90 vCPU-minutes."]}}